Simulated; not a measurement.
{"formula": "C15H8F5NO3", "space_group": "P2_1", "property": "spin–orbit splittings at the band edges", "method": {"name": "r²SCAN with spin–orbit coupling", "program": "dft", "known_error": "In our tests on 11 semiconductors with no atom heavier than tellurium, r²SCAN's split-off energies were typically 5% under the measured ones (in Carrier and Wei, arXiv:cond-mat/0403409), while its gaps are usually too narrow, and its spin splittings have had only one test against measurement (Sakano et al., arXiv:1205.3005)."}, "notes": ["The bands, and so the gap, were made self-consistent with spin–orbit coupling, with no atom moved.", "Coordinates of k are in the reciprocal axes of the conventional cell.", "The remaining notes are on the crystal's structure and ground state.", "In a crystal of molecules, the gap in r²SCAN+rVV10 was typically 35 to 45% narrower than by G₀W₀ in our tests."], "values": {"r²SCAN_gap_without_the_coupling_eV": 3.6, "r²SCAN_gap_with_the_coupling_eV": 3.6, "valence_top_at": "zone-boundary point k = (0, 0, 0.5)", "conduction_bottom_at": "near k = (0.5, 0.48, −0.33)", "valence_spin_splitting_meV": 0, "valence_spin_splitting_coefficient_α_eV_Å": "under 0.05", "conduction_spin_splitting_meV": 0}, "structure": {"cell": {"a": 7.576, "b": 5.509, "c": 16.436, "beta": 104.61}, "sites": [["C", "2a", 0.1114, 0, 0.2583], ["C", "2a", 0.1233, 0.2248, 0.1271], ["C", "2a", 0.145, 0.9795, 0.3448], ["C", "2a", 0.1734, 0.1965, 0.2202], ["C", "2a", 0.2026, 0.8462, 0.6316], ["C", "2a", 0.2093, 0.1028, 0.0084], ["C", "2a", 0.2255, 0.889, 0.7167], ["C", "2a", 0.243, 0.1598, 0.3953], ["C", "2a", 0.2667, 0.6316, 0.6043], ["C", "2a", 0.274, 0.372, 0.2728], ["C", "2a", 0.3085, 0.3566, 0.3595], ["C", "2a", 0.3125, 0.7158, 0.7757], ["C", "2a", 0.3334, 0.7502, 0.8656], ["C", "2a", 0.3525, 0.4588, 0.6626], ["C", "2a", 0.3747, 0.4997, 0.748], ["H", "2a", -0.0119, 0.1507, 0.0999], ["H", "2a", 0.1267, 0.4149, 0.1093], ["H", "2a", 0.1345, 0.9801, 0.5863], ["H", "2a", 0.1749, 0.0543, 0.7382], ["H", "2a", 0.2494, 0.5998, 0.5377], ["H", "2a", 0.3824, 0.5984, 0.9078], ["H", "2a", 0.4016, 0.2916, 0.6417], ["H", "2a", 0.4401, 0.3648, 0.7938], ["O", "2a", 0.0987, 0.2363, 0.9656], ["O", "2a", 0.2507, 0.0866, 0.0921], ["O", "2a", 0.3153, 0.938, 0.9818], ["N", "2a", 0.2887, 0.9529, 0.8926], ["F", "2a", 0.0126, 0.828, 0.211], ["F", "2a", 0.0803, 0.792, 0.3798], ["F", "2a", 0.2732, 0.1453, 0.4784], ["F", "2a", 0.34, 0.5631, 0.2401], ["F", "2a", 0.404, 0.5278, 0.409]], "relaxed_in": "r²SCAN+rVV10", "starting_structure": "a measured one from the Crystallography Open Database"}, "ground_state": {"method": "r²SCAN+rVV10", "program": "dft", "energy_above_hull_meV_per_atom": 396, "magnetic_order": "none"}, "notes_on_the_results": {"notes": ["Without the coupling, neither edge is a threefold level that lies clear of the other bands, so no split-off energy is given.", "Spins at the valence edge: the band's two branches lie within 1 meV of each other. Near the zone-boundary point k = (0, 0, 0.5) they have no splitting that is linear in k, or one with a coefficient under 0.05 eV Å.", "Spins at the conduction edge: the band's two branches lie within 1 meV of each other. The edge lies 0.070 Å⁻¹ from the zone-boundary point k = (0.5, 0.5, −0.5), where time reversal makes them meet, and 1.0 meV lower than the band there. That is more than the splitting, so the edge has been moved by something else, and no linear coefficient describes it.", "The remaining notes are on the crystal's structure and ground state.", "Its volume ends 7% smaller than in the measured structure from which it began. The calculation leaves out thermal and zero-point expansion."]}, "run_times": {"this_property": ["r²SCAN single point, 2 runs (64 atoms): 8 s (12 k-points) and 51 s (72 k-points) on 16 vCPUs.", "r²SCAN single point with band energies, 3 runs (64 atoms, 12 k-points): from 15 s (bands at 10 k-points) to 44 s (bands at 58 k-points) on 16 vCPUs, summing to 85 s.", "r²SCAN+SOC single point with band energies (64 atoms, 12 k-points, with a search for the band edges over many further k-points): 3.5 min on 16 vCPUs (AMD EPYC).", "Together these used 95 vCPU-minutes."]}}